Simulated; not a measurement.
{"formula": "PdSe2", "space_group": "P2_1/c", "property": "point defect", "of": {"defect": "As on Se's site"}, "method": {"name": "r²SCAN+rVV10 supercell at one k-point, searched from several starting structures in PBEsol, corrected for its size, and set against HSE06's band edges", "program": "VASP 6.6.1, with our DFT code for the band edges and the permittivity, and pydefect 0.10.1 for the correction", "known_error": "Twenty-four acceptors' levels were 0.26 eV from measured ones on average, and mostly too deep; formation energies were 0.5 eV off for Schottky and Frenkel pairs, nearly all in halides, and a like calculation of neutral oxygen vacancies was 0.8 eV off."}, "notes": ["Charges from +1 to −1 were calculated, in a supercell of 48 atoms whose images lie 10.1 Å apart. There, at one mean-value k-point, away from Γ, VASP relaxed nine defect structures with PBEsol, and then, with r²SCAN+rVV10, the best at each charge that the defect held. A relaxation stops, often at its first step in the second functional, once it is predicted to gain under 4 meV more in the first or 8 meV in the second, and that gain is counted. One that runs out of steps may have up to 50 meV left. The size correction (after Kumagai and Oba) uses a static permittivity of 9.0 to 18.1 by axis.", "This method has missed carriers that trap themselves on low-spin Co in its oxides, so it may miss one on Pd here, and a level near a band edge may in truth be deeper.", "Only the nearest neighbours are listed, so longer bonds may be left out."], "caution": "Some of these results are doubtful; see the notes after them.", "values": {"host_band_gap_eV": 1.04, "stable_charges": [0, -1], "further_charges_may_be_stable": true, "transition_levels": [{"charges": "0/-1", "above_valence_band_eV": null, "below_conduction_band_eV": null}], "formation_energy_with_fermi_level_at_valence_band_top_eV": {"0": null, "-1": 1.25}, "formation_energy_with_fermi_level_in_mid_gap_eV": 0.73, "growth_for_these_energies": {"favours_the_defect": "most", "chemical_potentials_from_elements_at_0_K_eV": {"As": -0.29, "Se": -0.04}, "in_equilibrium_with": ["solid PdAsSe from the Materials Project"]}, "unpaired_electrons": {"0": 1, "-1": 0}}, "structure": {"cell": {"a": 4.176, "b": 5.723, "c": 5.88, "beta": 110.62}, "sites": [["Pd", "2a", 0, 0, 0], ["Se", "4e", 0.191, 0.1098, 0.6658]], "relaxed_in": "r²SCAN+rVV10", "starting_structure": "a calculated one from the Alexandria database"}, "ground_state": {"method": "r²SCAN+rVV10", "program": "our DFT code", "energy_above_hull_meV_per_atom": 10, "magnetic_order": "none"}, "notes_on_the_results": {"notes": ["Aligned by the mean electrostatic potential, HSE06's valence-band top lies 0.43 eV below r²SCAN+rVV10's, and its conduction-band bottom 0.19 eV above r²SCAN+rVV10's, whose gap is 0.42 eV with the supercell's settings. Unless it is said below, a deep level stays put while those edges move, so its depth changes by that edge's shift.", "It isn't clear whether one of its orbitals shifts with a band edge from r²SCAN to HSE06, which leaves its acceptor level (between 0.09 and 0.52 eV above the valence-band top) unsettled.", "At a charge of −1, it has 1 Se at 2.43 Å and 2 Pd at 2.45 to 2.48 Å, where Se had 1 Se at 2.40 Å and 2 Pd at 2.45 Å. At a charge of 0, with one unpaired electron and 36% of the atoms' spin on one Pd and one As, it has 3 Pd at 2.40 to 2.83 Å and 1 Se at 2.41 Å, where Se had 1 Se at 2.40 Å and 2 Pd at 2.45 Å. At a charge of +1, it has 1 Se at 2.36 Å and 3 Pd at 2.38 to 2.70 Å, where Se had 1 Se at 2.40 Å and 2 Pd at 2.45 Å, and lies 0.3 Å off the site.", "At a charge of 0 the defect can capture an electron from the conduction-band bottom, which frees 0.52 eV. Its luminescence isn't settled, since its level (0/−1) turns on whether one of its orbitals moves with a band edge, which is in doubt, so these numbers are only for information. The atoms then move, by 8.8 amu^½ Å in mass-weighted distance, and give 0.12 eV to phonons, so the emission peaks at 0.41 eV. By the forces that set off that motion, the phonons' mean energy is 14 meV, and so the Huang–Rhys factor is 8.2. That makes the band 0.10 eV wide at half its height in the cold, and 0.18 eV at 300 K. The two states' parabolas cross 0.36 eV up, which is the classical barrier to capture without light. Any error in HSE06's gap passes into these energies.", "The energy at a charge of +1 turns on whether one of its orbitals shifts with a band edge from r²SCAN to HSE06, so neither that nor its levels are settled. Whether a charge more positive than 0 is stable isn't known, since that turns on an energy that this method can't give.", "These numbers aren't settled, and are only for information. With the Fermi level at the valence-band top, the formation energy came out at 0.50 eV at a charge of +1 and 0.73 eV at 0. Counted from the valence-band top, the runs put the level (+1/0) at 0.23 eV and the level (0/−1) at 0.52 eV.", "The remaining notes are on the crystal's structure and ground state.", "The crystal lies 10 meV per atom above another structure of this formula, one built by analogy with a form of PtSe₂, in space group P-3m1.", "In r²SCAN+rVV10, a gap as narrow as this crystal's is often half the real one, or less."]}, "run_times": {"this_property": ["Our DFT code, r²SCAN single point, 2 runs (6 atoms): 7 s (72 k-points) and 16 s (320 k-points) on 4 vCPUs (AMD EPYC).", "Our DFT code, r²SCAN single point with band energies (6 atoms, 162 k-points, bands at 277 k-points): 10 s on 16 vCPUs (AMD EPYC).", "Our DFT code, r²SCAN single point with band energies, 2 runs (6 atoms, 162 k-points): 10 s (bands at 15 k-points) and 12 s (bands at 44 k-points) on 4 vCPUs (AMD EPYC).", "Our DFT code, HSE06 single point with band energies (6 atoms, 126 k-points, bands at 8 k-points): 2.4 min on 16 vCPUs (Intel Xeon).", "Our DFT code, r²SCAN single point with band energies (6 atoms, 160 k-points, bands at 4 k-points): 16 s on 4 vCPUs (Intel Xeon).", "Our DFT code, r²SCAN DFPT Γ-point phonons, permittivity and Born charges with their ground state (6 atoms, 320 k-points, further k-points of its own for the field's response): 1.8 min on 16 vCPUs (Intel Xeon).", "pydefect, finite-size charge corrections, 10 runs: 1 to 3 s each on 4 vCPUs (AMD EPYC), summing to 23 s.", "Its runs, timed or not, include those on the perfect crystal, and any on an element, but not those behind its hull of competing phases."]}}